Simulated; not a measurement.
{"formula": "Cs2Hg3I8·H2O", "space_group": "Cm", "property": "Bader charges", "method": {"name": "r²SCAN+rVV10, with Bader's analysis of the density", "program": "our DFT code", "known_error": "In our tests on over 100 crystals, our DFT code's and VASP's mean charges of an element differed by 0.01 e in the median, and by about 0.3 e at most, in perchlorates, where our DFT code's match a calculation with all the electrons."}, "notes": ["Sites are numbered by element in the order of the structure's list, and are given only where an element's atoms differ by 0.05 e or more.", "A Bader charge is not an oxidation state: in a salt it's usually smaller, and in an alloy it also counts how the atoms share the space.", "Our own script averages the atoms' charges, and gives any maximum of the density on a bond between two like atoms of a non-metal or metalloid to those atoms.", "The values leave out spin–orbit coupling.", "The remaining notes are on the crystal's structure and ground state.", "The gap of a halide in r²SCAN+rVV10 is typically 25 to 35% too narrow, by our tests.", "With spin–orbit coupling a gap in r²SCAN+rVV10 is usually too narrow, so it needn't be nearer the real one than the gap without."], "structure": {"cell": {"a": 7.401, "b": 21.71, "c": 7.627, "beta": 107.65}, "sites": [["Cs", "4b", 0, 0.1235, 0], ["Hg", "2a", 0.2378, 0, 0.5642], ["Hg", "4b", 0.3556, 0.1955, 0.6394], ["O", "2a", 0.8173, 0, 0.8069], ["H", "2a", 0.6923, 0, 0.8232], ["H", "2a", 0.7929, 0, 0.6747], ["I", "2a", 0.3709, 0, 0.9392], ["I", "2a", 0.8806, 0, 0.3261], ["I", "4b", 0.0091, 0.3045, 1.0119], ["I", "4b", 0.4544, 0.0976, 0.444], ["I", "4b", 0.4495, 0.3103, 0.4946]], "relaxed_in": "r²SCAN+rVV10", "starting_structure": "a measured one from the Crystallography Open Database"}, "values": {"mean_charges_e": {"Cs": 0.85, "Hg": 0.41, "O": -1.22, "H": 0.58, "I": -0.36}, "charges_of_unlike_sites_e": {"I1": -0.39, "I2": -0.38, "I3": -0.4, "I4": -0.32, "I5": -0.33}, "mean_basin_volumes_Å3": {"Cs": 40.6, "Hg": 27.8, "O": 21.2, "H": 2.9, "I": 49.0}}, "ground_state": {"method": "r²SCAN+rVV10", "program": "our DFT code", "energy_above_hull_meV_per_atom": 0, "magnetic_order": "none"}, "run_times": {"this_property": ["Our DFT code, r²SCAN+rVV10 single point with Bader charges (16 atoms, 75 k-points): 30 s on 16 vCPUs (AMD EPYC)."]}}